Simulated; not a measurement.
{"formula": "TiPd6Au2", "space_group": "C2/m", "property": "Bader charges", "method": {"name": "r²SCAN, with Bader's analysis of the density", "program": "our DFT code", "known_error": "In our tests on over 100 crystals, our DFT code's and VASP's mean charges of an element differed by 0.01 e in the median, and by about 0.3 e at most, in perchlorates, where our DFT code's match a calculation with all the electrons."}, "notes": ["Sites are numbered by element in the order of the structure's list, and are given only where an element's atoms differ by 0.05 e or more.", "A Bader charge is not an oxidation state: in a salt it's usually smaller, and in an alloy it also counts how the atoms share the space.", "Our own script averages the atoms' charges, and gives any maximum of the density on a bond between two like atoms of a non-metal or metalloid to those atoms.", "Electrons between the atoms, as in an electride, count as an atom's unless the density has a maximum there.", "The values leave out spin–orbit coupling."], "caution": "The crystal's structure or ground state is in some doubt; see the notes after the results.", "values": {"mean_charges_e": {"Ti": 1.64, "Pd": -0.14, "Au": -0.4}, "charges_of_unlike_sites_e": {"Pd1": -0.12, "Pd2": -0.29, "Pd3": -0.02}, "mean_basin_volumes_Å3": {"Ti": 9.6, "Pd": 15.6, "Au": 17.8}}, "structure": {"cell": {"a": 8.786, "b": 4.006, "c": 8.288, "beta": 107.99}, "sites": [["Ti", "2a", 0, 0, 0], ["Pd", "4i", 0.0018, 0, 0.3248], ["Pd", "4i", 0.3354, 0, 0.1083], ["Pd", "4i", 0.3367, 0, 0.4455], ["Au", "4i", 0.3314, 0, 0.7774]], "relaxed_in": "r²SCAN", "starting_structure": "a calculated one from the Alexandria database"}, "ground_state": {"method": "r²SCAN", "program": "our DFT code", "energy_above_hull_meV_per_atom": 23, "magnetic_order": "none"}, "notes_on_the_results": {"notes": ["The remaining notes are on the crystal's structure and ground state.", "Another structure of this formula, one built by analogy with a form of ZrPd₆Au₂, in space group P4_2/mnm, lies 23 meV per atom below the crystal."]}, "run_times": {"this_property": ["Our DFT code, r²SCAN single point with Bader charges (9 atoms, 675 k-points): 37 s on 16 vCPUs (Intel Xeon)."]}}